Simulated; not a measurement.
{"step": "Si–H–Si → Si–Si + H on a nearby anion, in a cell of charge +1", "site": "one of the stack's own Si–Si bonds", "place": "0.7 Å into the Si₀.₂₅Ge₀.₇₅ from interface 2, relaxed Si₀.₂₅Ge₀.₇₅(001) under SiO₂", "stack": "SiO₂ on relaxed Si₀.₂₅Ge₀.₇₅(001)", "series": ["the reactions of one bond (at Si2–Si7, one of the stack's own Si–Si bonds) in a stack of SiO₂ on relaxed Si₀.₂₅Ge₀.₇₅(001), by the reagent"], "model": "The clean cell has 212 atoms and is 11.2 × 11.2 Å in the plane. It repeats 18 Å of Si₀.₂₅Ge₀.₇₅ and 12 Å of amorphous SiO₂, with no vacuum. In the plane the Si₀.₂₅Ge₀.₇₅ has r²SCAN's lattice constant (a = 5.611 Å). The alloy is ordered, but its atoms that bond to the film's anions are all Si, and those that bear H are Ge. Its band edges are those of a 16-atom cell of another order, which in r²SCAN lay within 0.06 eV (about 10% of the gap) of the mean of six random 64-atom ones. The film is one small, fully bonded network of about 2.2 g/cm³, which stands in for the glass. The channel's atoms with one, two and three bonds to O number 5, 2 and 1 at interface 1, and 4, 3 and 2 at interface 2. The cell has the bonds of a model of SiO₂ on relaxed Si₀.₅Ge₀.₅(001). That is one of 48 networks that were annealed by switching bonds under a model of springs, with four H atoms on chosen sorts of site. The learned potential PET-MAD relaxed the lowest, and r²SCAN chose among eight for a low energy, a clean gap, a small field in the channel and a usual density. The cell was aged until 47 anneals and pushes with PET-MAD proposed nothing that r²SCAN put 0.01 eV lower. r²SCAN then relaxed its atoms and its period. A real interface has many local structures, and this is only one. The alloy's order has two planes of pure Ge and two of half Ge in turn, which a trend with depth will follow.", "method": "Plane-wave PAW DFT in our DFT code, with waves that fade out about a cutoff of 510 eV and end at 561, the one k-point (¼, ¼, ¼) and 0.01 eV of Gaussian smearing. A model of springs sketched routes for this step, with its possible partners and the sides from which they meet. A learned potential followed those, and proposed 4 routes. The meta-GGA r²SCAN took a single point at each one's top, and relaxed the ends of each, with all atoms free in a fixed lattice. It ran a climbing-image nudged elastic band of five inner images on 1 of them. The screened hybrid HSE06 then relaxed that route's ends and band again. The values in the double range-separated hybrid HISS are single points on HSE06's structures. A charge's periodic images are removed by this study's own solution of Komsa and Pasquarello's model for layered dielectrics. A band edge is the bulk's in the same functional, lined up by the potential in its layer. Every functional's start, top and end were solved with a search for lower electronic states. This is one step at one site of one model, and another mechanism can be lower. The energies have no vibrations, tunnelling or temperature.", "known_errors": "Against 10 measured activation energies of H₂'s reaction with dangling bonds and of the H's loss, with zero-point terms, HSE06 was 0.35 eV off on average (16% of their size). That missed our marks, but beat predicting no change between like cases. The others' mean misses were: HISS 0.36 eV (17%), r²SCAN 0.39 eV (18%). At the Si and Ge of a channel, its barriers counted from H₂ in the gas were on average 0.33 eV too low (21%), and its energies to free an H atom 0.48 eV too high (18%). Some of the measured barriers count from H₂ dissolved in the oxide, which could move that first error by 0.1 eV (6%) either way. Those are all in Si, SiGe, SiC or SiO₂, and no other material's, passivant's or step's energy was checked. In 162 cases drawn at random, a wider search from another seed found a top over 0.1 eV lower in r²SCAN for 11, by up to 1.05 eV (65% of its barrier). In 124 cases, VASP's r²SCAN barrier on the same structures differed by 0.01 eV on average (0.9%).", "notes": ["In r²SCAN another route's end, with the products placed otherwise, lies 0.09 eV under this one's, so the barrier from there is that much higher."], "conventions": "The reaction energy is the end's less the start's. Each is this route's own local minimum, with the reactants or the products side by side, and their lowest form can lie well under it. Atoms keep their numbers in the clean stack, but for added ones and the site's own H, which follow those, and z runs across the layers. Each near atom is given in one periodic image, so a bond may cross the cell's edge. An IAO charge is an atom's charge in our DFT code's intrinsic atomic orbitals. This thin cell's gap is wider than the bulk's, so it can hold a carrier on atoms that it would leave in a thick layer.", "bonds_in_HSE06": {"broken": ["Si2–H213", "Si7–H213"], "formed": ["Si2–Si7", "O157–H213"]}, "barrier_eV": {"HSE06": 1.85, "HISS": 2.12, "r²SCAN": 1.9}, "reverse_barrier_eV": {"HSE06": 1.39, "HISS": 1.6, "r²SCAN": 1.29}, "reaction_energy_eV": {"HSE06": 0.47, "HISS": 0.52, "r²SCAN": 0.61}, "agreement_of_the_functionals": {"spread_of_the_barrier": "0.27 eV, or 15% of HSE06's barrier", "all_give_the_reaction_energy_one_sign": true}, "paths": {"HSE06": {"distance_along_it_angstrom": [0.0, 1.1, 1.98, 2.5, 3.57, 4.87, 6.06], "uncorrected_energy_eV": [0.0, 0.71, 0.78, 0.71, 1.85, 0.71, 0.43], "lengths_angstrom": {"Si2–Si7": [3.3, 2.84, 2.45, 2.43, 2.46, 2.46, 2.45], "Si2–H213": [1.66, 1.82, 2.52, 2.83, 2.93, 3.14, 4.01], "Si7–H213": [1.65, 1.58, 1.54, 1.53, 1.84, 2.95, 3.9], "O157–H213": [3.56, 2.9, 2.78, 2.53, 1.35, 0.98, 0.99]}}, "r²SCAN": {"distance_along_it_angstrom": [0.0, 0.97, 2.05, 2.47, 3.56, 4.83, 6.0], "uncorrected_energy_eV": [0.0, 0.53, 0.75, 0.74, 1.89, 0.84, 0.57], "lengths_angstrom": {"Si2–Si7": [3.31, 2.96, 2.45, 2.44, 2.47, 2.47, 2.45], "Si2–H213": [1.67, 1.76, 2.6, 2.79, 2.87, 3.15, 4.0], "Si7–H213": [1.66, 1.59, 1.54, 1.53, 1.84, 2.98, 3.9], "O157–H213": [3.55, 2.95, 2.8, 2.54, 1.35, 0.98, 1.0]}}}, "hydrogen's_vibrations_in_r²SCAN": {"moving_atoms_with_all_others_held": ["H213"], "harmonic_modes_per_cm": {"start": [580, 822, 1658], "top": ["1223i", 630, 1183], "end": [520, 1107, 2989]}, "zero_point_energy_to_add_eV": {"barrier": {"H": -0.077, "D": -0.055}, "reverse_barrier": {"H": -0.174, "D": -0.123}, "reaction_energy": {"H": 0.096, "D": 0.068}}}, "rates": {"about": "Estimates as (kT/h) exp(−barrier/kT), with any zero-point term above, and with no entropy or tunnelling. They are for atoms that already lie as at that end, so the supply of a reactant isn't in them. A barrier under 0.15 eV has none, nor has a path with no top between its ends, or an end that is held or that lies over a dip. The isotope ratio is from the harmonic partition functions of the modes above. An error of 0.1 eV is a factor of 18 at 125 °C, and of 6 at 400 °C.", "forward at 125 °C": {"log10_per_second": {"HSE06": -9.5, "HISS": -12.9, "r²SCAN": -10.2}, "spread_in_decades": 3.4, "rate_over_that_with_D_for_every_moving_H": 2.1}, "forward at 400 °C": {"log10_per_second": {"HSE06": -0.1, "HISS": -2.1, "r²SCAN": -0.5}, "spread_in_decades": 2.0, "rate_over_that_with_D_for_every_moving_H": 1.7}, "reverse at 125 °C": {"log10_per_second": {"HSE06": -2.5, "HISS": -5.1, "r²SCAN": -1.2}, "spread_in_decades": 3.9, "rate_over_that_with_D_for_every_moving_H": 4.6}, "reverse at 400 °C": {"log10_per_second": {"HSE06": 4.0, "HISS": 2.5, "r²SCAN": 4.8}, "spread_in_decades": 2.3, "rate_over_that_with_D_for_every_moving_H": 2.5}}, "electrons_in_HSE06": {"gap of Si₀.₂₅Ge₀.₇₅, eV": 0.83, "start": {"iao_charges": {"H213": -0.18, "Si2": 0.82, "Si7": 0.77, "O157": -0.91}, "localised orbitals over the valence edge of Si₀.₂₅Ge₀.₇₅": [{"eV": 0.86, "spin": "both", "filling": 0.0, "largest_shares": {"Si2": 0.12, "Si7": 0.12, "H213": 0.1, "Si15": 0.05}}]}, "top": {"iao_charges": {"H213": 0.23, "Si2": 0.59, "Si7": 0.46, "O157": -0.81}, "localised orbitals over the valence edge of Si₀.₂₅Ge₀.₇₅": [{"eV": 0.85, "spin": "both", "filling": 0.0, "largest_shares": {"H213": 0.09, "Ge16": 0.08, "Si7": 0.07, "Si2": 0.06}}]}, "end": {"iao_charges": {"H213": 0.41, "Si2": 0.58, "Si7": 0.48, "O157": -0.74}}}, "ends_in_HSE06": {"start": [{"atom": "H213", "bonds_angstrom": {"Si7": 1.651, "Si2": 1.663}, "bond_angles_degrees": [169.6]}, {"atom": "Si2", "bonds_angstrom": {"O168": 1.618, "H213": 1.663, "Ge13": 2.389, "Ge12": 2.403}, "bond_angles_degrees": [94.6, 96.3, 101.8, 116.6, 118.5, 119.9]}, {"atom": "Si7", "bonds_angstrom": {"O180": 1.642, "H213": 1.651, "Ge16": 2.32, "Si15": 2.357}, "bond_angles_degrees": [91.4, 100.0, 104.1, 108.7, 112.2, 133.0]}, {"atom": "O157", "bonds_angstrom": {"Si126": 1.631, "Si6": 1.652}, "bond_angles_degrees": [121.4]}], "end": [{"atom": "H213", "bonds_angstrom": {"O157": 0.989}}, {"atom": "Si2", "bonds_angstrom": {"O168": 1.654, "Ge13": 2.408, "Ge12": 2.426, "Si7": 2.447}, "bond_angles_degrees": [102.5, 109.3, 110.0, 110.1, 110.6, 113.6]}, {"atom": "Si7", "bonds_angstrom": {"O180": 1.701, "Si15": 2.359, "Ge16": 2.364, "Si2": 2.447}, "bond_angles_degrees": [100.1, 103.5, 106.7, 108.4, 111.3, 126.2]}, {"atom": "O157", "bonds_angstrom": {"H213": 0.989, "Si126": 1.74, "Si6": 1.816}, "bond_angles_degrees": [116.1, 119.0, 124.6]}]}, "near_atoms_in_HSE06_angstrom": {"start": {"H213": [-1.99, 0.83, 0.05], "O157": [0.9, -0.95, -1.0], "Si7": [-0.64, 1.77, -0.02], "Ge16": [0.77, 0.87, 1.59], "Si6": [2.01, -0.38, 0.08], "O180": [-0.14, 1.44, -1.55], "Si126": [0.33, -0.01, -2.21], "Si2": [-3.2, -0.31, -0.06], "Ge21": [-0.69, -0.64, 2.74], "Ge13": [-1.99, -2.0, 1.11], "O163": [2.9, 0.71, -0.72], "O161": [-1.0, -0.64, -2.85], "H112": [-0.31, -3.11, -1.58], "O148": [1.46, 0.1, -3.34], "O168": [-3.33, -0.49, -1.66], "Ge5": [-0.98, -3.71, -0.36], "Si138": [-2.55, -0.27, -3.08], "Si15": [-1.79, 3.6, 0.93], "Ge9": [3.4, -1.84, 1.29], "Si131": [2.97, -0.39, -3.72], "O175": [3.2, -1.9, -3.14], "Ge20": [-3.38, 2.4, 2.44], "O111": [-2.31, 4.44, -0.37], "Ge12": [-4.88, 0.98, 1.09]}, "top, those over 0.1 Å from the start": {"H213": [0.0, 0.0, 0.0], "O157": [0.71, -0.75, -0.87], "Si7": [-1.04, 1.51, -0.14], "O180": [-0.26, 1.52, -1.64], "Si126": [0.27, 0.1, -2.26], "Si2": [-2.93, -0.06, -0.12], "O161": [-0.98, -0.63, -2.95], "Si15": [-1.77, 3.5, 0.98], "O111": [-2.2, 4.37, -0.35], "Ge12": [-4.78, 0.97, 1.05]}, "end, those over 0.1 Å from the start": {"H213": [0.51, -1.91, -1.09], "O157": [0.89, -0.99, -1.1], "Si7": [-1.01, 1.53, -0.06], "Ge16": [0.61, 0.9, 1.54], "Si126": [0.29, 0.08, -2.33], "Si2": [-2.89, -0.03, -0.09], "Ge13": [-2.02, -1.91, 1.15], "O163": [2.78, 0.67, -0.81], "O161": [-0.96, -0.66, -2.97], "H112": [-0.28, -3.14, -1.49], "O168": [-3.23, -0.49, -1.65], "Ge5": [-1.02, -3.71, -0.23], "Ge12": [-4.77, 0.96, 1.07]}}, "run_times": ["r²SCAN relaxation in our DFT code (212 atoms): 55 s on 16 vCPUs (AMD EPYC).", "r²SCAN single point with a search for lower states in our DFT code, 4 runs (212 to 213 atoms): 140 to 245 s each on 16 vCPUs (AMD EPYC, Intel Xeon, Intel Xeon 6975P-C).", "sketches of the reaction's routes from a model of springs: 4 s on 2 vCPUs (AMD EPYC).", "searches for saddles and their ends with a learned potential, and not DFT (213 atoms): 18 s on one shared H100.", "r²SCAN single point in our DFT code, 4 runs (213 atoms): 43 to 130 s each on 16 vCPUs (AMD EPYC 9755, AMD EPYC 9R45, Intel Xeon 6975P-C).", "r²SCAN relaxation of a reaction's end in our DFT code, 8 runs (213 atoms): 76 to 194 s each on 16 vCPUs (AMD EPYC, Intel Xeon, Intel Xeon 6975P-C).", "r²SCAN elastic band in our DFT code (213 atoms): 1,685 s on 16 vCPUs (Intel Xeon).", "HSE06 relaxation in our DFT code (212 atoms): 328 s on 16 vCPUs (AMD EPYC).", "HSE06 single point with a search for lower states in our DFT code (212 atoms): 38 s on one H200.", "HSE06 relaxation of a reaction's end in our DFT code, 2 runs (213 atoms): 465 to 648 s each on 16 vCPUs (Intel Xeon).", "HSE06 elastic band in our DFT code (213 atoms): 2,349 s on 32 vCPUs (AMD EPYC).", "HSE06 single point with a search for lower states in our DFT code, 3 runs (213 atoms): 617 to 969 s each on 32 vCPUs (AMD EPYC).", "HISS single point with a search for lower states in our DFT code, 3 runs (213 atoms): 739 to 972 s each on 32 vCPUs (AMD EPYC, Intel Xeon).", "HISS single point with a search for lower states in our DFT code (212 atoms): 64 s on one H100.", "r²SCAN displacements of hydrogen in our DFT code, 3 runs (213 atoms): 270 to 422 s each on 16 vCPUs (AMD EPYC, Intel Xeon)."]}